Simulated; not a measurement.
{"formula": "LiNb2O4", "space_group": "Pnnm", "property": "Bader charges", "method": {"name": "r²SCAN, with Bader's analysis of the density", "program": "our DFT code", "known_error": "In our tests on over 100 crystals, our DFT code's and VASP's mean charges of an element differed by 0.01 e in the median, and by about 0.3 e at most, in perchlorates, where our DFT code's match a calculation with all the electrons."}, "notes": ["Sites are numbered by element in the order of the structure's list, and are given only where an element's atoms differ by 0.05 e or more.", "A Bader charge is not an oxidation state: in a salt it's usually smaller, and in an alloy it also counts how the atoms share the space.", "Our own script averages the atoms' charges, and gives any maximum of the density on a bond between two like atoms of a non-metal or metalloid to those atoms.", "Electrons between the atoms, as in an electride, count as an atom's unless the density has a maximum there.", "The remaining notes are on the crystal's structure and ground state.", "Without a U, r²SCAN can turn an insulating oxide or halide with moments into a metal.", "r²SCAN can give a metal moments that are too large, or that the real one lacks, and can choose the wrong order."], "caution": "The crystal's structure or ground state is in some doubt; see the notes after the results.", "values": {"mean_charges_e": {"Li": 0.91, "Nb": 2.03, "O": -1.24}, "charges_of_unlike_sites_e": {"O1": -1.22, "O2": -1.27}, "mean_basin_volumes_Å3": {"Li": 3.1, "Nb": 10.9, "O": 13.3}}, "structure": {"cell": {"a": 5.101, "b": 10.465, "c": 2.933}, "sites": [["Li", "2a", 0, 0, 0], ["Nb", "4g", 0.3546, 0.2434, 0], ["O", "4g", 0.3018, 0.8628, 0], ["O", "4g", 0.329, 0.6286, 0]], "relaxed_in": "r²SCAN", "starting_structure": "a calculated one from the Materials Project"}, "ground_state": {"method": "r²SCAN", "program": "our DFT code", "energy_above_hull_meV_per_atom": 103, "magnetic_order": "ferromagnetic", "kind_of_order_is_decided_in_this_method": false}, "notes_on_the_results": {"notes": ["The remaining notes are on the crystal's structure and ground state.", "The magnetic order is undecided, since a rougher run with opposed spins, which are slight within the atomic spheres, ended near or below parallel spins and wasn't followed up."]}, "run_times": {"this_property": ["Our DFT code, r²SCAN single point with Bader charges (14 atoms, 560 k-points, spin-polarised): 32 s on 16 vCPUs (AMD EPYC)."]}}